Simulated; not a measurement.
{"formula": "MoTe2", "space_group": "P6_3/mmc", "property": "a dopant's or impurity's charge states, levels and formation energy", "of": {"defect": "I on Te's site"}, "series": ["Guests on Te's site in MoTe2 (P6_3/mmc)", "I on Te's site in different crystals"], "results": {"r²SCAN+rVV10": {"method": {"name": "r²SCAN+rVV10 supercell at one k-point, searched from several starting structures in PBEsol, corrected for its size, and set against HSE06's band edges, with the energies of the states that are stable or nearly so from a larger supercell of 114 atoms at four k-points", "program": "VASP 6.6.1 for the supercells and the alignment of the band edges, and our DFT code for the host's permittivities, gap in HSE06 and competing phases, with our own scripts for the search, the relaxations and the size correction", "known_error": "As it's run here, 16 levels of single donors were 0.12 eV from measured ones on average, or 39% of their mean depth. It gave no value for 4 more, which may be the harder ones. The tests of the method as it's run here weren't blind: the calculation, and our rules for which values count, were refined after results on those cases had been seen, though nothing was fitted to them. With earlier builds and no larger supercell, a blind test missed our pass mark on 20 donors, whose depths were 0.15 eV from measured ones on average (75% of the mean depth). Formation energies were checked only for 8 interstitial 3d metals in Si, and were 0.43 eV (16%) from measured ones on average, and mostly too low.", "formation_energies": "They are VASP's, all lowered by 0.02 eV, which is our DFT code's difference from it on single points at a charge of +1, each with its own elements. That is because VASP's PAW files here are lighter."}, "values": {"host_band_gap_in_HSE06_eV": 1.19, "stable_charges": [1, 0, -1], "transition_levels": [{"charges": "+1/0", "above_valence_band_eV": 1.03, "below_conduction_band_eV": 0.16}, {"charges": "0/-1", "above_valence_band_eV": 1.19, "below_conduction_band_eV": 0.0}], "formation_energy_with_fermi_level_at_valence_band_top_eV": {"+1": 0.84, "0": 1.88, "-1": 3.06}, "formation_energy_with_fermi_level_in_mid_gap_eV": 1.44, "growth_for_these_energies": {"favours_the_defect": "most", "chemical_potentials_from_elements_at_0_K_eV": {"I": -1.06, "Te": -0.35}, "in_equilibrium_with": ["I₂ gas at 1000 K and 1 bar", "solid Mo₃Te₄ from the Materials Project"]}, "unpaired_electrons": {"+1": 0, "0": 1, "-1": null}, "capture_of_a_carrier": {"check_of_the_relaxation_energy": {"method": "r²SCAN+rVV10 in VASP, on its own structures, corrected for each cell's size", "in_the_first_supercell_at_one_k_point_eV": 0.18, "in_114_atoms_with_four_k_points_eV": 0.18}, "charge_before": 0, "captures": "hole", "zero_phonon_line_eV": 1.03, "relaxation_energy_eV": 0.18, "mean_phonon_energy_meV": 19, "huang_rhys_factor": 9.4, "classical_barrier_to_nonradiative_capture_eV": 1.0, "emission_peak_if_radiative_eV": 0.85, "emission_width_at_300_K_eV": 0.23}}, "bader_charges": {"method": "Bader's partition of r²SCAN+rVV10's density in our DFT code, on VASP's structures and spins, in units of e. They are usually much smaller than formal charges.", "by_the_cell's_charge": {"+1": {"guest": -0.28, "atom_that_it_replaces": -0.34, "nearest_neighbours": [{"element": "Mo", "count": 3, "mean_charge": 0.71, "in_the_perfect_crystal": 0.68}]}, "0": {"guest": -0.33, "atom_that_it_replaces": -0.34, "nearest_neighbours": [{"element": "Mo", "count": 3, "mean_charge": 0.69, "in_the_perfect_crystal": 0.68}]}, "−1": {"guest": -0.37, "atom_that_it_replaces": -0.34, "nearest_neighbours": [{"element": "Mo", "count": 3, "mean_charge": 0.68, "in_the_perfect_crystal": 0.68}]}}}, "second_code": {"method": "Our DFT code repeated the stable states in r²SCAN+rVV10 as single points on VASP's structures and spins, with its own PAW files and its own energies of the elements. It then searched each for a lower electronic state, with the spin free and the atoms held. The structures, the band edges, any change in a larger supercell and any hydrogen-like estimate are taken from the first calculation, so those aren't checked.", "levels_above_valence_band": {"(+1/0)": {"VASP_eV": 1.03, "dft_eV": 1.03, "difference_as_percent_of_the_gap": -0.3}, "(0/−1)": {"VASP_eV": 1.19, "dft_eV": 1.19, "difference_as_percent_of_the_gap": 0.3}}, "formation_energy_from_the_elements_in_mid_gap": {"VASP_eV": 0.75, "dft_eV": 0.73, "difference_as_percent": -2.8}, "search_by_charge": {"+1": "It found no state more than 0.05 eV lower.", "0": "It found no state more than 0.05 eV lower.", "−1": "It found no state more than 0.05 eV lower."}}, "g0w0": {"method": "Our DFT code ran G₀W₀ from r²SCAN, without spin–orbit coupling, on the host's own cell, with a k-mesh of 5×5×2, and on the defect's closed shells, with the supercell's 54 sites and one k-point. A closed shell's quasiparticle gives the level with the atoms held, and our own code corrects that for the cell's size, taking its charge as a point. It also adds the change that treating the layers as dielectric slabs makes to r²SCAN+rVV10's level in that cell. VASP's energy of the relaxation that follows is added where an electron leaves, and subtracted where one arrives. A level that takes several electrons at once is the mean of its steps. These levels weren't converged in the cell's size or checked against measurements, and a d or f level can depend strongly on the functional from which G₀W₀ starts.", "host's_gap_eV": 1.09, "levels": {"(+1/0)": {"r²SCAN+rVV10's_level_as_percent_of_HSE06's_gap": 87, "G₀W₀'s_level_above_its_valence_band_eV": 0.92, "as_percent_of_its_gap": 85, "steps": [{"from_charge": 1, "to_charge": 0, "G₀W₀'s_level_with_the_atoms_held_eV": 1.04, "r²SCAN+rVV10's_relaxation_energy_eV": 0.11, "change_in_a_larger_supercell_eV": -0.01}]}}}}, "HSE06": {"method": {"name": "HSE06 supercell at one k-point, with the atoms relaxed from where r²SCAN+rVV10 left them after a search in PBEsol, and corrected for its size, with r²SCAN+rVV10's changes of energy in a larger supercell of 114 atoms at four k-points", "program": "Our DFT code, after the semilocal runs in VASP 6.6.1, with our own scripts for the search, the relaxations and the size correction", "known_error": "As it's run here, 19 levels of single donors were 0.10 eV from measured ones on average, or 32% of their mean depth. It gave no value for 1 more, which may be the harder ones. The tests of the method as it's run here weren't blind: the calculation, and our rules for which values count, were refined after results on those cases had been seen, though nothing was fitted to them. With an earlier build of VASP, no larger supercell and the atoms held, a blind test missed our pass mark on 20 donors, whose depths were 0.13 eV from measured ones on average (59% of the mean depth)."}, "values": {"host_band_gap_eV": 1.21, "stable_charges": [1, 0, -1], "transition_levels": [{"charges": "+1/0", "above_valence_band_eV": 0.82, "below_conduction_band_eV": 0.39}, {"charges": "0/-1", "above_valence_band_eV": 0.96, "below_conduction_band_eV": 0.24}]}}, "DD-RSH-CAM": {"method": {"name": "DD-RSH-CAM supercell at one k-point, with the atoms relaxed from where r²SCAN+rVV10 left them after a search in PBEsol, and corrected for its size, with r²SCAN+rVV10's changes of energy in a larger supercell of 114 atoms at four k-points", "program": "Our DFT code, after the semilocal runs in VASP 6.6.1, with our own scripts for the search, the relaxations and the size correction", "known_error": "As it's run here, 20 levels of single donors were 0.15 eV from measured ones on average, or 50% of their mean depth, and mostly too deep. The tests of the method as it's run here weren't blind: the calculation, and our rules for which values count, were refined after results on those cases had been seen, though nothing was fitted to them. With an earlier build of VASP, no larger supercell and the atoms held, a blind test missed our pass mark on 17 donors, whose depths were 0.19 eV from measured ones on average (79% of the mean depth)."}, "values": {"host_band_gap_eV": 1.14, "stable_charges": [1, 0, -1], "transition_levels": [{"charges": "+1/0", "above_valence_band_eV": 0.75, "below_conduction_band_eV": 0.39}, {"charges": "0/-1", "above_valence_band_eV": 0.9, "below_conduction_band_eV": 0.24}]}}}, "formation_energy_from_the_elements_in_mid_gap": {"about": "The guest comes from its element at 0 K, and any atom that it replaces returns to its own, so no compound limits their chemical potentials. The Fermi level is in the middle of HSE06's gap, and each method has its own lowest charge there. The elements have r²SCAN's structures and magnetic orders in each method, but for weak moments and moves worth under 0.05 eV, and any change that r²SCAN found in a larger supercell is added in each. Unless it's noted otherwise, the r²SCAN and rev-vdW-DF2 values are VASP's, shifted by our DFT code's difference from it on single points in r²SCAN. The HSE06 value comes from the same code and supercells as its levels, with no dispersion forces. The rev-vdW-DF2 value comes from single points in VASP on r²SCAN's structures and spins, at each charge within 0.5 eV of the lowest in r²SCAN. HSE06's and rev-vdW-DF2's formation energies haven't been checked against measurements.", "r²SCAN+rVV10": {"program": "VASP, shifted towards our DFT code", "charge": 1, "energy_eV": 0.73}, "HSE06": {"program": "our DFT code", "charge": 1, "energy_eV": 0.91, "by_charge_with_fermi_level_at_valence_band_top_eV": {"+1": 0.3, "0": 1.12, "−1": 2.09}}, "rev-vdW-DF2": {"program": "VASP, shifted towards our DFT code", "charge": 1, "energy_eV": 0.71}, "agreement": {"on_the_sign": "they agree", "spread_eV": 0.2, "spread_as_percent_of_the_mean_size": 26}}, "explaining_quantities": {"about": "These are for the first supercell, and the charges that came out stable, except those whose energy is only an estimate. Each functional relaxes from the last one's structure, and stops once it's predicted to gain under 8 meV more (16 in r²SCAN, after its first step), so distances may be a few hundredths of an Å off its own minimum, or still the last one's. One k-point can split bonds that should be equal, by as much as 6% for a soft centre in a narrow gap, and so a splitting of that size doesn't show a real distortion. A guest's move off its site may be false too. Orbitals are Kohn–Sham ones at the supercell's one k-point, which misses the band edges, and count from that functional's own valence-band top with no correction for the cell's charge, so they aren't transition levels. The nearest atoms needn't all be bonded.", "host_band_edges_on_r²SCAN+rVV10's_structure_with_the_mean_potentials_aligned": {"r²SCAN+rVV10": {"valence_band_top_eV": 0.0, "conduction_band_bottom_eV": 0.86}, "HSE06": {"valence_band_top_eV": -0.25, "conduction_band_bottom_eV": 0.94}}, "host_static_permittivity_in_r²SCAN_principal_values": [8.9, 20.4, 20.4], "r²SCAN+rVV10": {"moments_and_shares": "within VASP's atomic spheres", "nearest_atoms_of_the_replaced_atom_Å": {"Mo": [2.71, 2.72, 2.72]}, "by_charge": {"+1": {"no_atom_moved_in_this_functional": true, "nearest_atoms_Å": {"Mo": [2.72, 2.73, 2.73]}, "guest_off_its_site_Å": 0.0, "largest_move_of_a_host_atom_Å": 0.02, "the_cell's_moment_μB": 0, "highest_filled_orbital": {"eV": -0.18, "percent_on_the_guest": 0}, "lowest_empty_orbital": {"eV": 0.89, "percent_on_the_guest": 3}}, "0": {"nearest_atoms_Å": {"Mo": [2.75, 2.78, 2.79]}, "guest_off_its_site_Å": 0.05, "largest_move_of_a_host_atom_Å": 0.19, "the_cell's_moment_μB": 1, "moment_on_the_guest_μB": 0.01, "highest_filled_orbital": {"eV": 0.63, "percent_on_the_guest": 3}, "lowest_empty_orbital": {"eV": 1.03, "percent_on_the_guest": 2}}, "-1": {"is_settled": false, "nearest_atoms_Å": {"Mo": [2.79, 2.81, 2.83]}, "guest_off_its_site_Å": 0.03, "largest_move_of_a_host_atom_Å": 0.15, "the_cell's_moment_μB": 2, "moment_on_the_guest_μB": 0.02, "highest_filled_orbital": {"eV": 0.92, "percent_on_the_guest": 3}, "lowest_empty_orbital": {"eV": 1.12, "percent_on_the_guest": 0}}}}, "HSE06": {"moments_and_shares": "Hirshfeld's and Voronoi's, in our DFT code", "nearest_atoms_of_the_replaced_atom_Å": {"Mo": [2.7, 2.71, 2.71]}, "by_charge": {"+1": {"no_atom_moved_in_this_functional": true, "nearest_atoms_Å": {"Mo": [2.71, 2.71, 2.71]}, "guest_off_its_site_Å": 0.0, "largest_move_of_a_host_atom_Å": 0.02, "the_cell's_moment_μB": 0, "highest_filled_orbital": {"eV": -0.2, "percent_on_the_guest": 0}, "lowest_empty_orbital": {"eV": 1.24, "percent_on_the_guest": 3}}, "0": {"nearest_atoms_Å": {"Mo": [2.73, 2.77, 2.77]}, "guest_off_its_site_Å": 0.05, "largest_move_of_a_host_atom_Å": 0.16, "the_cell's_moment_μB": 1, "moment_on_the_guest_μB": 0.02, "highest_filled_orbital": {"eV": 0.35, "percent_on_the_guest": 4}, "lowest_empty_orbital": {"eV": 1.42, "percent_on_the_guest": 3}}, "-1": {"nearest_atoms_Å": {"Mo": [2.77, 2.77, 2.81], "Te": [3.42]}, "guest_off_its_site_Å": 0.06, "largest_move_of_a_host_atom_Å": 0.21, "the_cell's_moment_μB": 2, "moment_on_the_guest_μB": 0.05, "highest_filled_orbital": {"eV": 0.58, "percent_on_the_guest": 3}, "lowest_empty_orbital": {"eV": 1.48, "percent_on_the_guest": 0}}}}, "DD-RSH-CAM": {"moments_and_shares": "Hirshfeld's and Voronoi's, in our DFT code", "nearest_atoms_of_the_replaced_atom_Å": {"Mo": [2.7, 2.71, 2.71]}, "by_charge": {"+1": {"no_atom_moved_in_this_functional": true, "nearest_atoms_Å": {"Mo": [2.71, 2.71, 2.72]}, "guest_off_its_site_Å": 0.0, "largest_move_of_a_host_atom_Å": 0.02, "the_cell's_moment_μB": 0, "highest_filled_orbital": {"eV": -0.17, "percent_on_the_guest": 0}, "lowest_empty_orbital": {"eV": 1.2, "percent_on_the_guest": 3}}, "0": {"nearest_atoms_Å": {"Mo": [2.73, 2.77, 2.77]}, "guest_off_its_site_Å": 0.05, "largest_move_of_a_host_atom_Å": 0.15, "the_cell's_moment_μB": 1, "moment_on_the_guest_μB": 0.02, "highest_filled_orbital": {"eV": 0.31, "percent_on_the_guest": 4}, "lowest_empty_orbital": {"eV": 1.36, "percent_on_the_guest": 3}}, "-1": {"nearest_atoms_Å": {"Mo": [2.77, 2.77, 2.8], "Te": [3.43]}, "guest_off_its_site_Å": 0.07, "largest_move_of_a_host_atom_Å": 0.2, "the_cell's_moment_μB": 2, "moment_on_the_guest_μB": 0.04, "highest_filled_orbital": {"eV": 0.52, "percent_on_the_guest": 2}, "lowest_empty_orbital": {"eV": 1.43, "percent_on_the_guest": 1}}}}}, "structure": {"host": {"relaxed_in": "r²SCAN+rVV10", "relaxed_by": "our DFT code", "cell": {"a": 3.542, "c": 14.181}, "sites": [["Mo", "2c", "1/3", "2/3", 0.25], ["Te", "4f", "1/3", "2/3", 0.6235]], "starting_structure": "a measured one from the Crystallography Open Database"}, "defect_in_r²SCAN+rVV10": {"supercell_vectors_Å": [[10.627, 0.0, 0.0], [5.313, 9.203, 0.0], [0.0, 0.0, 14.181]], "the_16_nearest_atoms_from_the_guest_by_charge_Å": {"+1": [["Mo", -1.78, -1.03, 1.78], ["Mo", 1.79, -1.02, 1.78], ["Mo", 0.01, 2.06, 1.78], ["Te", -3.56, 0.0, 0.0], ["Te", -1.78, -3.08, -0.01], ["Te", 1.78, -3.08, -0.01], ["Te", 3.56, 0.0, 0.0], ["Te", 1.78, 3.08, -0.01], ["Te", -1.78, 3.08, -0.01], ["Te", 0.0, 0.0, 3.58], ["Te", -1.76, -1.02, -3.51], ["Te", 0.01, 2.05, -3.51], ["Te", 1.78, -1.02, -3.51], ["Mo", 0.01, -4.07, 1.8], ["Mo", -3.52, 2.05, 1.8], ["Mo", 3.54, 2.05, 1.8]], "0": [["Mo", -1.82, -1.04, 1.78], ["Mo", -0.04, 2.13, 1.78], ["Mo", 1.77, -1.21, 1.79], ["Te", 3.5, -0.01, 0.04], ["Te", 0.01, 0.0, 3.53], ["Te", 1.75, 3.09, -0.02], ["Te", -1.83, 3.06, -0.03], ["Te", -1.81, -3.09, 0.0], ["Te", -3.59, -0.03, -0.01], ["Te", 1.73, -3.15, -0.07], ["Te", 1.72, -1.03, -3.51], ["Te", -0.05, 2.03, -3.52], ["Te", -1.82, -1.03, -3.51], ["Mo", 3.51, 2.1, 1.79], ["Mo", -3.56, 2.01, 1.79], ["Mo", -0.01, -4.11, 1.79]], "-1, not settled": [["Mo", -1.81, -1.12, 1.81], ["Mo", 1.8, -1.17, 1.81], ["Mo", -0.07, 2.17, 1.81], ["Te", 3.53, -0.02, 0.05], ["Te", 1.76, 3.06, 0.03], ["Te", 0.0, 0.0, 3.55], ["Te", -3.56, -0.02, 0.04], ["Te", -1.82, 3.08, -0.02], ["Te", 1.75, -3.13, -0.03], ["Te", -1.79, -3.11, 0.0], ["Te", -0.02, 2.02, -3.49], ["Te", 1.76, -1.04, -3.49], ["Te", -1.78, -1.04, -3.49], ["Mo", -0.01, -4.11, 1.81], ["Mo", -3.56, 2.07, 1.81], ["Mo", 3.57, 2.07, 1.81]]}}}, "notes": {"on all the methods": ["Charges from +1 to −3 were calculated, in a supercell of 54 atoms whose images lie 10.6 Å apart. There, at one mean-value k-point, away from Γ, VASP relaxed 47 defect structures with PBEsol, and then, with r²SCAN+rVV10, the best at each charge that the defect held. A relaxation stops, often at its first step in the second functional, once it is predicted to gain under 4 meV more in the first or 8 meV in the second (16 after its first step), and that gain is counted. One that runs out of steps may have up to 50 meV left. The size correction (after Kumagai and Oba) uses a static permittivity of 9 to 20 by axis. That correction takes the crystal as uniform, and served for the search's comparisons of sites, structures and spins in PBEsol and r²SCAN+rVV10, and for relaxation energies. For the formation energies and levels it was then replaced, in each functional and supercell, by a like correction for a Gaussian charge in a stack of dielectric slabs, one for each layer, with 0.5 Å of vacuum between them and the same overall permittivities. That includes a dipole across the nearest gap between layers, whose size was matched to the far atoms' potentials. None of the tests against measurements used the slabs. Of the structures in PBEsol, 28 began from random distortions, at charges of +1, 0 and −1, and one of these came to no usable end. Where PBEsol left other forms near the best there, the lowest few were relaxed in r²SCAN+rVV10 too. That stage found no clearly lower state that is counted.", "Only the nearest neighbours are listed, so longer bonds may be left out.", "Every value leaves out spin–orbit coupling, which in r²SCAN+rVV10 hardly changes the host's gap.", "The host was relaxed with its symmetry kept. On a coarser k-mesh that both codes took, VASP's gap with the supercell's PAW files differs from our DFT code's in HSE06 by −0.004 eV (−0.3%), and in DD-RSH-CAM by +0.008 eV (+0.7%).", "DD-RSH-CAM's share of exact exchange comes from the electronic permittivity in r²SCAN, and wasn't made self-consistent. Fitted to the screening in the random-phase approximation on r²SCAN's bands, its inverse range is 1.32 Å⁻¹.", "The search can still miss a lower structure. In 91 settled defects of a random sample, twelve further random starting structures at each charge that they held lowered the least energy at some Fermi level by over 0.1 eV in 11, in r²SCAN's first supercell. The median of those falls was 0.4 eV (17% of the gap), and the largest 1.9 eV. Counting unstable charges too, 27 of 424 states fell by over 0.1 eV. This record's values include no such further random structures.", "To scale any error here, 0.1 eV is 8.4% of this crystal's gap in HSE06. The tests and other runs of ours that the methods' notes cite mostly used earlier builds of the programs."], "on r²SCAN+rVV10": ["Aligned by the mean electrostatic potential, HSE06's valence-band top lies 0.25 eV below r²SCAN+rVV10's, and its conduction-band bottom 0.08 eV above r²SCAN+rVV10's, whose gap is 0.86 eV with the supercell's settings. Unless it is said below, a deep level stays put while those edges move, so its depth changes by that edge's shift.", "With r²SCAN+rVV10, VASP also relaxed the states that are stable or nearly so in a larger supercell, of 114 atoms whose images lie 15.4 Å apart, and corrected them likewise. That changed their energies by −0.01 eV at +1, −0.02 eV at 0, +0.01 eV at 0 with the electron trapped and −0.07 eV at −1. In that cell they and the perfect crystal were last relaxed with four k-points in place of one, which by itself changed their energies by up to 0.01 eV, except that a state with a trapped or a widely spread carrier kept one, and takes that change from a state without it. The results include those changes, while the structures and the relaxation that follows a capture are the first cell's. Any other charge takes the change of the nearest one that was repeated without a trapped carrier. Counting from the valence-band top, the first cell alone gave (+1/0) at 1.04 eV.", "At a charge of +1, it has 3 Mo at 2.72 Å, where Te had 3 Mo at 2.72 Å. At a charge of 0, with one unpaired electron and 70% of the atoms' spin on two Mo, it has 3 Mo at 2.75 to 2.79 Å, where Te had 3 Mo at 2.72 Å. At a charge of −1, with two unpaired electrons and 73% of the atoms' spin on three Mo, it has 3 Mo at 2.79 to 2.83 Å, where Te had 3 Mo at 2.72 Å.", "At a charge of 0 the defect can capture a hole from the valence-band top, which frees 1.03 eV. The atoms then move, by 3.0 amu^½ Å in mass-weighted distance, and give 0.18 eV to phonons, so the emission peaks at 0.85 eV. By the forces that set off that motion, the phonons' mean energy is 19 meV, and so the Huang–Rhys factor is 9.4. That makes the band 0.14 eV wide at half its height in the cold, and 0.23 eV at 300 K. The two states' parabolas cross 1.00 eV up, which is the classical barrier to capture without light. Any error in HSE06's gap passes into these energies. Stiff modes rule the phonons' mean energy, so the Huang–Rhys factor is a lower bound. In our tests of an earlier version of this method in GaN, emission peaks were 0.15 to 0.9 eV too low, or 4 to 26% of its gap.", "Each layer's mean position in its plane was held, since in a supercell one defect can make whole layers slide, as it couldn't in a large crystal. The spin isn't settled, since in the first supercell, with no unpaired electrons the charge of −1 lies only about 0.12 eV higher than with two.", "With the Fermi level at the valence-band top, the formation energy is 6.66 eV at a charge of −3. By these runs that charge is never stable, and in a larger cell the defect may not keep it.", "I₂ is taken as no richer than at 1000 K and 1 bar, and all else is at 0 K.", "The level (0/−1) lies inside r²SCAN's own conduction band, and would leave the gap if it moved with that edge to HSE06's. The level (0/−1) lies so near the conduction-band bottom that the charge −1 may not be stable. The charge 0 is stable by only 0.08 eV, which is within this method's error, so it may not be stable at all.", "The chemical potentials rest on energies at 0 K in r²SCAN+rVV10, by our DFT code, of the elements, the host and any competing phases, each relaxed within its symmetry and searched for lower magnetic states in small cells. Those phases were picked from lists of known and predicted crystals by earlier calculations and learned potentials' estimates, so one may have been missed. Unmeasured cells that seem to be only the host with a little of the guest weren't counted."], "on HSE06": ["Our DFT code then relaxed the perfect cell and six of the defect's structures in HSE06, on the same lattice but without dispersion forces. The perfect cell's atoms moved by up to 0.02 Å, which gained 0.13 eV, and the defect's structures were given the same moves beforehand. The valence-band top and the gap of 1.21 eV are HSE06's by our DFT code for the crystal's own cell, whose atoms were relaxed likewise, but on a k-mesh and with its symmetry kept. That widened the gap by 0.02 eV.", "At each structure's end our DFT code searched for a lower electronic state, with the net spin free. The atoms were held in that search, so it can miss a state that is lower only once they have moved. At a charge of −3 it found a state 0.48 eV lower, with a net moment of 0.0 μB, which isn't counted, since the host's atoms take moments in it.", "With r²SCAN+rVV10, VASP also relaxed the states that are stable or nearly so in a larger supercell, of 114 atoms whose images lie 15.4 Å apart, and corrected them likewise. That changed their energies by −0.01 eV at +1, −0.02 eV at 0 and −0.07 eV at −1. In that cell they and the perfect crystal were last relaxed with four k-points in place of one, which by itself changed their energies by up to 0.01 eV, except that a state with a trapped or a widely spread carrier kept one, and takes that change from a state without it. HSE06 wasn't run in that cell, and its energies at those charges are given the same changes. Any other charge takes the change of the nearest one that was repeated without a trapped carrier. Where its own electron is spread and not trapped, that state takes the change of the one without it.", "As the Fermi level rises through the gap, the defect's charge goes from +1 to 0, then −1. (+1/0) lies 0.82 eV above the valence-band top and 0.39 eV below the conduction-band bottom. (0/−1) lies 0.96 eV above the valence-band top and 0.24 eV below the conduction-band bottom.", "Counting from the valence-band top, the study from r²SCAN+rVV10's energies, in HSE06's gap of 1.19 eV on r²SCAN's structure, has (+1/0) at 1.03 eV; (0/−1) at 1.19 eV.", "At a charge of +1, it has 3 Mo at 2.71 Å, where Te had 3 Mo at 2.71 Å. At a charge of 0, with one unpaired electron and 75% of the atoms' spin on three Mo, it has 3 Mo at 2.73 to 2.77 Å, where Te had 3 Mo at 2.71 Å. At a charge of −1, with two unpaired electrons and 71% of the atoms' spin on three Mo, it has 3 Mo at 2.77 to 2.81 Å, where Te had 3 Mo at 2.71 Å.", "The defect's own relaxation in HSE06 gained 0.00 eV at +1, 0.03 eV at 0, 0.07 eV at −1 and 0.11 eV at −3.", "At a charge of 0 the defect can capture a hole from the valence-band top, which frees 0.82 eV. The atoms then move, by 2.6 amu^½ Å in mass-weighted distance, and give 0.18 eV to phonons, so the emission peaks at 0.64 eV. By the forces that set off that motion, the phonons' mean energy is 21 meV, and so the Huang–Rhys factor is 8.6. That makes the band 0.15 eV wide at half its height in the cold, and 0.24 eV at 300 K. The two states' parabolas cross 0.55 eV up, which is the classical barrier to capture without light. Any error in HSE06's gap passes into these energies. Stiff modes rule the phonons' mean energy, so the Huang–Rhys factor is a lower bound. This hybrid's light, as it's calculated here, wasn't checked against measurement.", "Each layer's mean position in its plane was held, since in a supercell one defect can make whole layers slide, as it couldn't in a large crystal.", "The charge 0 is stable by only 0.07 eV, which is within this method's error, so it may not be stable at all."], "on DD-RSH-CAM": ["Our DFT code then relaxed the perfect cell and six of the defect's structures in DD-RSH-CAM, on the same lattice but without dispersion forces. The perfect cell's atoms moved by up to 0.02 Å, which gained 0.09 eV, and the defect's structures were given the same moves beforehand. The valence-band top and the gap of 1.14 eV are DD-RSH-CAM's by our DFT code for the crystal's own cell, whose atoms were relaxed likewise, but on a k-mesh and with its symmetry kept. That widened the gap by 0.01 eV. DD-RSH-CAM's share of exact exchange falls from 100% at short range to 6% at long range, which is the inverse of the crystal's electronic permittivity, and is half way between at 0.4 Å. Where a band edge is made of d levels whose shell isn't full, DD-RSH-CAM's gap can be far too wide: by 1 to 3 eV in the monoxides from MnO to NiO (Liu et al., 2020, J. Phys.: Condens. Matter 32, 015502). In our tests it is 0.7 eV too wide in TiO₂, whose shell is empty, and in LiCoO₂, whose cobalt has no moment, it is 6.5 eV where HSE06 gives 4.2.", "At each structure's end our DFT code searched for a lower electronic state, with the net spin free. The atoms were held in that search, so it can miss a state that is lower only once they have moved. For the states that count it found none more than 0.03 eV lower.", "With r²SCAN+rVV10, VASP also relaxed the states that are stable or nearly so in a larger supercell, of 114 atoms whose images lie 15.4 Å apart, and corrected them likewise. That changed their energies by −0.01 eV at +1, −0.02 eV at 0 and −0.07 eV at −1. In that cell they and the perfect crystal were last relaxed with four k-points in place of one, which by itself changed their energies by up to 0.01 eV, except that a state with a trapped or a widely spread carrier kept one, and takes that change from a state without it. DD-RSH-CAM wasn't run in that cell, and its energies at those charges are given the same changes. Any other charge takes the change of the nearest one that was repeated without a trapped carrier. Where its own electron is spread and not trapped, that state takes the change of the one without it.", "As the Fermi level rises through the gap, the defect's charge goes from +1 to 0, then −1. (+1/0) lies 0.75 eV above the valence-band top and 0.39 eV below the conduction-band bottom. (0/−1) lies 0.90 eV above the valence-band top and 0.24 eV below the conduction-band bottom.", "Counting from the valence-band top, the study from r²SCAN+rVV10's energies, in HSE06's gap of 1.2 eV, has (+1/0) at 1.03 eV; (0/−1) at 1.19 eV. That puts (+1/0) 0.16 eV and (0/−1) 0.00 eV below HSE06's conduction-band bottom.", "At a charge of +1, it has 3 Mo at 2.71 Å, where Te had 3 Mo at 2.71 Å. At a charge of 0, with one unpaired electron and 68% of the atoms' spin on three Mo, it has 3 Mo at 2.73 to 2.77 Å, where Te had 3 Mo at 2.71 Å. At a charge of −1, with two unpaired electrons and 68% of the atoms' spin on three Mo, it has 3 Mo at 2.77 to 2.80 Å, where Te had 3 Mo at 2.71 Å.", "In DD-RSH-CAM some of the charge is in a band at a charge of −3, so that state is left out.", "The defect's own relaxation in DD-RSH-CAM gained 0.00 eV at +1, 0.03 eV at 0 and 0.07 eV at −1.", "At a charge of 0 the defect can capture a hole from the valence-band top, which frees 0.75 eV. The atoms then move, by 2.5 amu^½ Å in mass-weighted distance, and give 0.17 eV to phonons, so the emission peaks at 0.58 eV. By the forces that set off that motion, the phonons' mean energy is 21 meV, and so the Huang–Rhys factor is 8.1. That makes the band 0.14 eV wide at half its height in the cold, and 0.23 eV at 300 K. The two states' parabolas cross 0.49 eV up, which is the classical barrier to capture without light. Any error in DD-RSH-CAM's gap passes into these energies. Stiff modes rule the phonons' mean energy, so the Huang–Rhys factor is a lower bound. This hybrid's light, as it's calculated here, wasn't checked against measurement.", "Each layer's mean position in its plane was held, since in a supercell one defect can make whole layers slide, as it couldn't in a large crystal.", "The charge 0 is stable by only 0.08 eV, which is within this method's error, so it may not be stable at all."]}, "run_times": ["HSE06 single point, with a search for lower states, in our DFT code, 2 runs (54 atoms): 184 to 388 s each on 8 vCPUs (AMD EPYC).", "HSE06 relaxation, with a search for lower states, in our DFT code, 8 runs (54 atoms): 198 to 18,450 s each on 8 vCPUs (AMD EPYC, Intel Xeon).", "HSE06 band edges of the host in our DFT code (6 atoms): 5 s on 16 vCPUs (AMD EPYC).", "HSE06 relaxation of the host's own cell in our DFT code (6 atoms): 12 s on 8 vCPUs (AMD EPYC).", "HSE06 band edges of the host in our DFT code (6 atoms): 23 s on 8 vCPUs (Intel Xeon).", "DD-RSH-CAM single point, with a search for lower states, in our DFT code, 2 runs (54 atoms): 160 to 519 s each on 8 vCPUs (AMD EPYC).", "DD-RSH-CAM relaxation, with a search for lower states, in our DFT code, 7 runs (54 atoms): 305 to 15,868 s each on 8 vCPUs (AMD EPYC, Intel Xeon).", "DD-RSH-CAM band edges of the host in our DFT code (6 atoms): 8 s on 16 vCPUs (AMD EPYC).", "DD-RSH-CAM relaxation of the host's own cell in our DFT code (6 atoms): 12 s on 8 vCPUs (AMD EPYC).", "DD-RSH-CAM band edges of the host in our DFT code (6 atoms): 22 s on 8 vCPUs (Intel Xeon).", "HSE06 single point of a reference in our DFT code, 2 runs (3 to 4 atoms): 17 to 22 s each on 8 vCPUs (AMD EPYC).", "r²SCAN+rVV10 single point, with a search for lower states, in our DFT code, 4 runs (54 atoms): 200 to 461 s each on 8 vCPUs (AMD EPYC, Intel Xeon).", "r²SCAN+rVV10 single point of a reference in our DFT code, 2 runs (3 to 4 atoms): 4 to 18 s each on 8 vCPUs (AMD EPYC, Intel Xeon).", "G₀W₀ of the host in our DFT code (6 atoms): 19 s on 16 vCPUs (AMD EPYC).", "G₀W₀ of a doped supercell in our DFT code (54 atoms): 99 s on 16 vCPUs (AMD EPYC)."]}